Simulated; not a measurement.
{"formula": "BeTe", "space_group": "F-43m", "property": "the elastic constants, and the bulk, shear and Young's moduli, in a hybrid", "method": {"name": "small strains in a hybrid, starting from the crystal as relaxed in r²SCANh", "program": "dft", "run_in": "r²SCANh", "as_run": ["The DFT code strained the relaxed crystal in r²SCANh. Its stresses are corrected for a coarse k-mesh by runs of r²SCAN."], "in_general": "The crystal is strained slightly along each independent direction, in the hybrid that relaxed it and its own magnetic order. Each cell's atoms are relaxed on a coarse k-mesh, and r²SCAN's change of stress on a fine one corrects for that, except in a magnetic or correlated insulator, or where a strain nearly closes r²SCAN's gap. The moduli are Hill's means at 0 K. The DFT code relaxes the crystal and each strained cell's atoms, and gives the stresses. Our own scripts combine them and fit the constants."}, "notes": ["The DFT code strained the relaxed crystal in r²SCANh. Its stresses are corrected for a coarse k-mesh by runs of r²SCAN."], "values": {"bulk_modulus_in_GPa": 60, "shear_modulus_in_GPa": 44, "Young's_modulus_in_GPa": 106}, "structure": {"cell": {"a": 5.648}, "sites": [["Be", "4a", 0, 0, 0], ["Te", "4c", 0.25, 0.25, 0.25]], "relaxed_in": "r²SCANh", "starting_structure": "a calculated one from the Materials Project"}, "notes_on_the_results": {"notes": ["Elastic constants in GPa (atoms relaxed under strains of about 1%): C₁₁ = 103, C₁₂ = 38.9, C₄₄ = 53.7.", "A polycrystal, by Hill's mean: bulk modulus 60.3 GPa, shear modulus 43.7 GPa, Young's modulus 106 GPa, Poisson's ratio 0.21.", "Held at the hybrid's lattice and not its own, and with its atoms relaxed, r²SCAN gives a bulk modulus of 60.4 GPa and a shear modulus of 43.0 GPa."]}, "run_times": {"this_calculation": ["r²SCAN relaxation in a fixed cell for the elastic constants, 3 runs (2 atoms, 432 k-points): from 2 s (1 step) to 6 s (3 steps) on 4 vCPUs (AMD EPYC), summing to 14 s.", "r²SCANh relaxation in a fixed cell for the elastic constants, 2 runs (2 atoms, 5×5×5 k-mesh, 2 steps): 11 to 12 s each on 16 vCPUs.", "r²SCAN single point for the elastic constants, 4 runs (2 atoms): from 1 s (5×5×5 k-mesh) to 2 s (432 k-points) on 4 vCPUs (AMD EPYC), summing to 6 s.", "Together these used 7.5 vCPU-minutes."]}}